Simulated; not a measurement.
{"formula": "Ba2CaWO6", "space_group": "I4/m", "property": "point defect", "of": {"defect": "F on O's site", "site": ["O", "8h", 0.2442, 0.2998, 0]}, "method": {"name": "r²SCAN supercell at one k-point, searched from several starting structures in PBEsol, relaxed in VASP, given its energies by single points in our DFT code, corrected for its size, and set against HSE06's band edges", "program": "VASP 6.6.1 for the supercells' structures, with our DFT code for their energies, our DFT code for the band edges and the permittivity, and pydefect 0.10.1 for the correction", "known_error": "Twenty donors' levels were 0.15 eV from measured ones on average, but the seven deeper than 0.1 eV were 0.4 off and the worst 1.4; formation energies were 0.5 eV off for Schottky and Frenkel pairs, nearly all in halides, and a like calculation of neutral oxygen vacancies was 0.8 eV off. All those tests but the oxygen vacancies' had VASP's energies for the supercells, and not our DFT code's. The cells weren't relaxed again in our DFT code, which would usually change the energies only slightly. A capture's relaxation and emission peak are more sensitive to that."}, "notes": ["Charges from +1 to −1 were calculated, in a supercell of 60 atoms whose images lie 10.3 Å apart. There, at one mean-value k-point, away from Γ, VASP relaxed eleven defect structures with PBEsol, and then, with r²SCAN, the best at each charge that the defect held. A relaxation stops, often at its first step in the second functional, once it is predicted to gain under 4 meV more in the first or 8 meV in the second, and that gain is counted. One that runs out of steps may have up to 50 meV left. The size correction (after Kumagai and Oba) uses a static permittivity of 24 to 27 by axis. Of two sites it is on the one that is lowest at a charge of +1, by 0.04 eV in PBEsol. Its other charges were started only there, and on another site its levels may differ.", "Only the nearest neighbours are listed, so longer bonds may be left out. In such a compound of W, HSE06's gap may be too wide as well as too narrow, and the levels' depths err with it. The edges' error also passes into the formation energies of charged states, and of those with a shallow or localised carrier.", "The remaining notes are on the crystal's structure and ground state.", "In a wide-gap oxide of Ti, V, Nb, Ta, Mo or W, the gap in r²SCAN is typically 0 to 15% below the measured edge of absorption, by our tests."], "caution": "Some of these results are doubtful; see the notes after them.", "structure": {"cell": {"a": 5.928, "c": 8.44}, "sites": [["Ba", "4d", 0, 0.5, 0.25], ["Ca", "2a", 0, 0, 0], ["W", "2b", 0, 0, 0.5], ["O", "4e", 0, 0, 0.2716], ["O", "8h", 0.2442, 0.2998, 0]], "relaxed_in": "r²SCAN", "starting_structure": "a measured one from the Crystallography Open Database"}, "values": {"host_band_gap_eV": 4.33, "stable_charges": [1, 0], "further_charges_may_be_stable": true, "transition_levels": [{"charges": "+1/0", "above_valence_band_eV": 3.81, "below_conduction_band_eV": 0.52, "kind": "electron localised at the defect"}], "formation_energy_with_fermi_level_at_valence_band_top_eV": {"+1": -3.02, "0": 0.79}, "formation_energy_with_fermi_level_in_mid_gap_eV": -0.86, "growth_for_these_energies": {"favours_the_defect": "most", "chemical_potentials_from_elements_at_0_K_eV": {"F": -4.72, "O": -3.54}, "in_equilibrium_with": ["elemental W", "solid BaF₂ from the Materials Project", "solid CaF₂ from the Materials Project"]}, "unpaired_electrons": {"+1": 0, "0": 1}, "capture_of_a_carrier": {"charge_before": 0, "captures": "hole", "zero_phonon_line_eV": 3.81, "relaxation_energy_eV": 0.91, "mean_phonon_energy_meV": 83, "huang_rhys_factor": 11.0, "classical_barrier_to_nonradiative_capture_eV": 2.3, "emission_peak_if_radiative_eV": 2.89, "emission_width_at_300_K_eV": 0.67}}, "ground_state": {"method": "r²SCAN", "program": "our DFT code", "energy_above_hull_meV_per_atom": 0, "magnetic_order": "none"}, "notes_on_the_results": {"notes": ["Aligned by the mean electrostatic potential, HSE06's valence-band top lies 0.72 eV below r²SCAN's, and its conduction-band bottom 0.35 eV above r²SCAN's, whose gap is 3.25 eV with the supercell's settings. These values leave out spin–orbit coupling, which narrows the ground state's gap by 0.02 eV. Unless it is said below, a deep level stays put while those edges move, so its depth changes by that edge's shift.", "The formation energies and levels are from single points in our DFT code with r²SCAN, at the same k-point, on the structures that VASP relaxed: the perfect cell's and the defect's at a charge of +1, and also as the trapped electron distorts it. The elements' energies are our DFT code's too, as the chemical potentials are. The structures, the spins, the orbitals that decide which states count and the relaxation that follows a capture are VASP's. So are r²SCAN's own gap and band edges above, and the energy by which the perfect crystal traps a carrier, which therefore compares only roughly with the energies here.", "At the level (+1/0) the electron is localised on a single W (one with 1 F and 5 O neighbours). Its energy is taken from the orbital that it fills, in the distorted cell with that orbital empty, since r²SCAN would spread it out, and moves with the conduction-band bottom from r²SCAN to HSE06. It isn't known whether the defect can turn negative, since no starting structure put a second electron into the first one's distortion.", "At a charge of +1, it has 1 W at 2.20 Å, 1 Ca at 2.24 Å and 2 Ba at 2.86 Å, where O had 1 W at 1.93 Å, 1 Ca at 2.29 Å and 2 Ba at 2.82 Å. At a charge of 0 the defect has the localised electron. 71% of its orbital is on one W. The W's 5 bonds to O, of 1.81 to 1.90 Å, change by between −0.01 and +0.08 Å, and its bond to F, of 2.20 Å, lengthens by 0.03 Å.", "At a charge of 0 the defect can capture a hole from the valence-band top, which frees 3.81 eV. The atoms then move, by 2.4 amu^½ Å in mass-weighted distance, and give 0.91 eV to phonons, so the emission peaks at 2.89 eV. Of that relaxation, 0.38 eV is the correction for the cell's size, mostly for the ions' polarisation beyond it. The motion and its forces are only those within the cell. By the forces that set off that motion, the phonons' mean energy is 83 meV, and so the Huang–Rhys factor is 11. That makes the band 0.65 eV wide at half its height in the cold, and 0.67 eV at 300 K. The two states' parabolas cross 2.3 eV up, which is the classical barrier to capture without light. Any error in HSE06's gap passes into these energies. Stiff modes rule the phonons' mean energy, so the Huang–Rhys factor is a lower bound. The hole is taken from its band's edge, though by this method it first traps itself in this crystal, by 0.68 eV, which would lower the zero-phonon line by as much. In our tests in GaN, this method's emission peaks were 0.15 to 0.9 eV too low.", "At a charge of −1 the extra electrons spread widely from each of the search's usual starting structures that settled in PBEsol, whose conduction band lies too low. So four distorted starting structures were relaxed again at a k-point where that band lies 0.08 eV higher. None gave a settled structure with those electrons localised in the gap. A DX centre isn't ruled out.", "By this method an electron also traps itself in the perfect crystal, by 0.20 eV, so no more than the rest of its depth binds it to the defect.", "F₂ and O₂ are taken as no richer than at 1000 K and 1 bar, and all else is at 0 K. With the Fermi level less than 3.02 eV above the valence-band top its energy is below zero, so it would form until it had pushed the Fermi level back. The supercell's shape and volume were held, and the strain around this F reaches its images, so the formation energies may be too high or too low."]}, "run_times": {"this_property": ["Our DFT code, HSE06 single point with band energies (10 atoms, 4×4×4 k-mesh, bands at 1 k-point): 28 s on 16 vCPUs (AMD EPYC).", "Our DFT code, r²SCAN single point with band energies, 2 runs (10 atoms, 5×5×5 k-mesh): 5 s (bands at 4 k-points) and 9 s (bands at 16 k-points) on 4 vCPUs.", "Our DFT code, r²SCAN DFPT Γ-point phonons, permittivity and Born charges with their ground state (10 atoms, 4×4×4 k-mesh, further k-points of its own for the field's response): 15 s on 16 vCPUs (AMD EPYC).", "pydefect, finite-size charge corrections, 14 runs: 2 to 3 s each on 4 vCPUs (AMD EPYC), summing to 35 s.", "Our DFT code, r²SCAN single point, 3 runs (60 atoms, 1 k-point): from 18 s to 21 s (charged cell) on 4 vCPUs (Intel Xeon), summing to 58 s.", "Its runs, timed or not, include those on the perfect crystal, and any on an element, but not those behind its hull of competing phases."]}}